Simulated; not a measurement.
{"formula": "Ba2ZnSe2F2", "space_group": "P-4m2", "property": "infrared spectrum", "method": {"name": "r²SCAN, from the harmonic vibrations at Γ and the Born charges", "program": "dft", "known_error": "In our tests of r²SCAN on 200 measured infrared and Raman lines of 41 crystals, half of the frequencies were within 1.6% and nine in ten within 7%, soft ones worst, but no intensity was compared with a measurement."}, "notes": ["By symmetry, the optical modes are 2A1, seen in Raman spectra alone; and 4B2 + 6E, seen in both Raman and infrared spectra.", "Only a few kinds of bond are examined in naming a mode's motion, so it may also stretch others.", "The lines are at their harmonic, transverse frequencies. Stability away from Γ wasn't calculated. Intensities are areas, averaged over directions and for a mole of the formula as it's written. A relative one has the largest as 100, and is null where symmetry forbids the line. Brackets give the direction of the field that is absorbed. Only the main shares of the kinetic energy are given.", "The remaining notes are on the crystal's structure and ground state.", "The gap in r²SCAN is typically 20 to 30% too narrow, by our tests."], "caution": "Some of these results are doubtful; see the notes after them.", "structure": {"cell": {"a": 4.223, "c": 9.198}, "sites": [["Ba", "2g", 0, 0.5, 0.3296], ["Zn", "1a", 0, 0, 0], ["Se", "2g", 0, 0.5, 0.8485], ["F", "1c", 0.5, 0.5, 0.5], ["F", "1d", 0, 0, 0.5]], "relaxed_in": "r²SCAN", "starting_structure": "a calculated one from the Open Quantum Materials Database"}, "values": {"infrared_active_lines": 10, "strongest_line_cm-1": 205, "its_intensity_km_per_mol": 517, "total_intensity_km_per_mol": 1839, "highest_polar_longitudinal_frequency_cm-1": 355, "lines": [{"frequency_cm-1": 77, "symmetry": "E (⊥ c)", "relative_intensity": 4, "raman_active": true, "kinetic_energy": "Ba 39%, Zn 36%, Se 21%"}, {"frequency_cm-1": 78, "symmetry": "E (⊥ c)", "relative_intensity": 0, "raman_active": true, "kinetic_energy": "Ba 63%, Se 27%"}, {"frequency_cm-1": 87, "symmetry": "B2 (∥ c)", "relative_intensity": 20, "raman_active": true, "kinetic_energy": "Se 49%, Ba 42%"}, {"frequency_cm-1": 107, "symmetry": "E (⊥ c)", "relative_intensity": 24, "raman_active": true, "kinetic_energy": "Se 59%, Ba 30%"}, {"frequency_cm-1": 124, "symmetry": "A1", "relative_intensity": null, "raman_active": true, "kinetic_energy": "Ba 62%, Se 38%"}, {"frequency_cm-1": 158, "symmetry": "E (⊥ c)", "relative_intensity": 87, "raman_active": true, "kinetic_energy": "Se 64%, Zn 32%", "motion": "stretches Zn–Se"}, {"frequency_cm-1": 164, "symmetry": "A1", "relative_intensity": null, "raman_active": true, "kinetic_energy": "Se 62%, Ba 38%"}, {"frequency_cm-1": 186, "symmetry": "B2 (∥ c)", "relative_intensity": 41, "raman_active": true, "kinetic_energy": "Zn 73%, Se 15%", "motion": "stretches Zn–Se"}, {"frequency_cm-1": 205, "symmetry": "E (⊥ c)", "relative_intensity": 100, "raman_active": true, "kinetic_energy": "F 88%", "motion": "stretches Ba–F"}, {"frequency_cm-1": 210, "symmetry": "B2 (∥ c)", "relative_intensity": 0, "raman_active": true, "kinetic_energy": "F 99%", "motion": "stretches Ba–F"}, {"frequency_cm-1": 263, "symmetry": "E (⊥ c)", "relative_intensity": 0, "raman_active": true, "kinetic_energy": "F 98%", "motion": "stretches Ba–F"}, {"frequency_cm-1": 288, "symmetry": "B2 (∥ c)", "relative_intensity": 80, "raman_active": true, "kinetic_energy": "F 81%", "motion": "stretches Ba–F"}]}, "ground_state": {"method": "r²SCAN", "program": "dft", "energy_above_hull_meV_per_atom": 20, "magnetic_order": "none"}, "notes_on_the_results": {"notes": ["The second strongest line, at 158 cm⁻¹, is 87% as strong as the strongest, so a small error could make them change places.", "The Born charges, as means over directions and each element's atoms, are 2.85 for Ba, 1.97 for Zn, −2.17 for Se and −1.67 for F. A line's dipole needn't follow from the mean Born charges, since their principal values run from 1.14 to 2.39 for Zn, from −3.37 to −1.55 for Se and from −2.23 to −1.39 for F."]}, "run_times": {"this_property": ["r²SCAN DFPT Γ-point phonons, permittivity and Born charges with their ground state (7 atoms, 100 k-points, further k-points of its own for the field's response): 41 s on 16 vCPUs (Intel Xeon)."]}}